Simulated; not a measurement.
{"material": "amorphous SiO₂/largely crystalline HfO₂ with an oxide layer of 50% Al and 50% Mg, at 3.6×10¹⁴ cations/cm²", "family": "thinner and thicker dipole layers between amorphous silica and largely crystalline hafnia", "design": {"dopant": "Mg", "codopant": "Al", "share": 50, "cations": 4}, "added_cations_1e14_per_cm2": {"Al": 1.81, "Mg": 1.81}, "method": "Learned potentials made this structure. NEP89 quenched the two films, and PET-MAD relaxed them, and then, with every mass set to 25 u, melted the middle of the stack at 5000 K, held it at 3200 K for 4.5 ps, cooled it to 1400 K in 9 ps and then to 100 K, and relaxed it. r²SCAN at 500 eV (PAW, Γ point, dipole correction) then relaxed it for up to 12 steps, towards 0.12 eV/Å. Atoms tagged 0 stayed where the potentials put them, and those tagged 2 moved as one body. The undoped stacks' and crystalline oxides' values were calculated beforehand in the DFT code, with the same PAW files. A threshold shift is the vacuum step of a blank, which is the same stack with a layer of HfO₂, less this stack's. The blank's layer has as many cations as this one. What HSE06 adds to the blank is taken from a blank with eight. No cell was tested for whether bonds still join the silica to the hafnia.", "check_against_measurements": "At this dose the method failed its check. With La, Al and Y, mean shifts from the blank were 0.165 V off, where predicting no shift gives 0.166, though the three came out in the measured order. From the stack with no layer, which wasn't the check's zero, they were 0.05 V off. The measured values were interpolated or scaled from other doses, and the other elements and quantities are unchecked at this one. Measured with Al alone, in other stacks: +40 mV for each 10¹⁴/cm² (Suarez-Segovia et al., IEEE Electron Device Letters), and +0.12 V for 0.56 nm of its oxide (Zheng et al., IEEE Transactions on Electron Devices, 2022). Measured with Mg alone, in other stacks: −0.2 V (Ritzenthaler et al., ICICDT 2015) and −0.5 V (Sato et al., VLSI Symposium 2008), both at unknown doses.", "limits": "There is no silicon channel, gate metal or fixed charge, and the layer was put at the interface by hand. The potentials have no explicit long-range electrostatics. PET-MAD's energies favour large dipoles more than r²SCAN's do, so it probably exaggerates differences between layers. The slab's free faces can set its gap. The melt's height is fixed by an assumed volume for each oxide, which the added thickness mostly repeats.", "note": "This is one small glass. Its step scatters from glass to glass by 0.6 to 1.2 V, depending on the layer, so only the mean of many is a prediction. A state's shares are as the DFT code divides it among the atoms, and another division would give other shares.", "zero_of_the_shifts": "The blank only adds HfO₂ to HfO₂, which should shift nothing, yet its vacuum step lies 0.21 ± 0.05 V from that of the stack with no layer, for an unknown cause. So the zero of these shifts is unsure by about that much, and those from the blank were mostly more negative than the measured ones. This layer's mean shift is negative from the blank and positive from the stack with no layer, so the calculation doesn't show which way it moves a threshold.", "threshold_shift_of_all_cells_V": {"mean": -0.054, "standard_error": 0.075, "cells": 126, "mean_from_the_stack_with_no_layer": 0.156}, "r2SCAN": {"vacuum_step_hafnia_less_silica_eV": -1.224, "slab_gap_eV": 4.42, "highest_filled_state_shares": {"O": 0.95, "Si": 0.04, "Hf": 0.0, "Mg": 0.01, "Al": 0.0}, "lowest_empty_state_shares": {"O": 0.39, "Si": 0.0, "Hf": 0.61, "Mg": 0.0, "Al": 0.0}, "threshold_shift_V": -1.093, "largest_force_left_eV_per_angstrom": 0.081, "dopants": {"Al": {"effective_coordination_number": 4.32, "oxygen_bond_angstrom": 1.781, "share_of_its_oxygens_on_Si": 0.5, "share_of_its_oxygens_on_Hf": 0.62}, "Mg": {"effective_coordination_number": 4.1, "oxygen_bond_angstrom": 2.034, "share_of_its_oxygens_on_Si": 0.7, "share_of_its_oxygens_on_Hf": 0.4}}, "Si_O_Si_bridges": 42, "oxygens_on_one_Si": 12, "O_O_bonds": 0}, "structure_from_the_learned_potentials": {"cell_angstrom": [10.5, 10.5, 27.0], "elements": "O O Si O Si O O O O O Si Si O O O O O O O Si O O Si O O O O O Si O O O O Si O Si O Si O O Si O O O Si O O O Si O Si Si Si Si Si O O O O O O O O O Si Si Si Si O Si O Si Hf O O O Hf Hf O O O O O O Hf Hf O O O O O O O O O O O O O O O Hf Hf O O Hf Hf O O Hf Hf O O O Hf O O Hf Hf Hf O Hf O O O O O Hf O O Hf Hf O Hf O O O O Hf Hf O O Hf Hf Mg O O O Mg O Al Al O", "tags": "000100110111100000111011001101010000010101100100101111111100111110000000112212212121222121111221222222112111122221221122112121122211211112121112111111111", "positions_angstrom": [[3.497, 2.172, 6.225], [4.709, 10.22, 8.552], [0.591, 2.062, 8.587], [7.354, 2.487, 8.783], [2.102, 1.363, 6.235], [1.678, 7.81, 5.127], [0.605, 2.33, 10.157], [3.192, 3.956, 12.906], [9.574, 1.588, 8.243], [8.511, 0.696, 10.615], [7.237, 3.906, 9.51], [10.257, 6.14, 11.609], [5.971, 3.677, 10.524], [1.025, 2.388, 5.57], [9.637, 4.157, 6.318], [4.038, 8.484, 5.779], [7.383, 0.137, 8.194], [5.687, 0.768, 6.385], [4.932, 8.546, 10.737], [3.51, 5.47, 13.318], [9.167, 6.479, 10.489], [10.448, 8.305, 8.86], [5.047, 2.379, 10.081], [8.699, 3.881, 10.285], [1.365, 6.654, 7.508], [8.922, 6.267, 7.938], [7.816, 8.342, 9.471], [2.541, 8.336, 9.668], [2.509, 8.99, 5.885], [9.967, 5.998, 15.77], [2.26, 10.498, 5.36], [3.652, 2.421, 10.873], [4.19, 7.248, 8.156], [8.236, 1.189, 9.062], [9.948, 6.637, 5.592], [6.011, 10.142, 7.526], [7.526, 5.428, 5.898], [4.093, 8.611, 9.247], [5.747, 3.474, 6.3], [5.356, 8.108, 13.657], [4.978, 2.168, 6.839], [8.147, 4.47, 14.755], [0.472, 4.712, 11.259], [4.911, 2.234, 8.482], [9.001, 5.64, 6.447], [4.623, 5.54, 14.463], [5.216, 6.1, 6.26], [1.629, 1.094, 7.783], [10.147, 3.388, 10.949], [0.963, 3.523, 7.947], [4.415, 8.009, 12.32], [9.049, 7.407, 9.149], [6.161, 1.113, 12.444], [3.445, 2.394, 12.518], [8.818, 5.927, 14.478], [4.009, 6.448, 12.066], [3.758, 0.373, 15.925], [2.441, 1.341, 13.084], [6.573, 4.87, 8.353], [2.074, 9.091, 7.438], [6.578, 10.044, 12.61], [5.87, 1.09, 10.797], [9.383, 10.284, 12.95], [7.581, 1.852, 12.864], [8.944, 1.126, 12.193], [6.244, 4.941, 6.746], [4.938, 7.596, 6.788], [1.471, 7.997, 8.433], [6.199, 8.6, 7.06], [1.042, 6.544, 5.909], [1.518, 5.007, 5.625], [0.704, 3.779, 6.344], [9.54, 9.177, 17.699], [6.84, 2.81, 16.755], [6.209, 6.648, 20.058], [9.709, 4.125, 19.868], [6.088, 4.472, 17.694], [7.959, 5.533, 20.35], [7.954, 9.412, 21.804], [9.651, 1.356, 14.983], [6.209, 4.124, 19.866], [0.987, 8.301, 17.306], [2.708, 6.647, 20.059], [1.801, 3.042, 16.592], [4.458, 5.534, 20.35], [0.957, 0.285, 20.336], [7.962, 6.973, 21.87], [7.939, 5.107, 18.277], [9.708, 1.404, 20.05], [0.749, 0.33, 18.091], [8.312, 7.686, 17.933], [1.212, 0.095, 15.381], [4.428, 5.352, 18.371], [4.456, 9.413, 21.808], [4.458, 6.972, 21.873], [2.856, 5.94, 16.384], [6.206, 9.376, 19.854], [4.457, 4.159, 21.819], [9.709, 6.65, 20.048], [4.456, 1.717, 21.864], [9.709, 9.379, 19.852], [6.209, 8.122, 21.44], [4.683, 7.109, 15.708], [4.373, 8.079, 17.742], [2.708, 9.374, 19.854], [7.208, 9.16, 14.504], [9.687, 4.78, 17.509], [9.015, 9.408, 15.679], [7.813, 10.231, 18.152], [0.957, 5.533, 20.349], [9.709, 8.121, 21.435], [0.959, 4.159, 21.821], [0.958, 1.716, 21.867], [4.448, 3.061, 17.284], [2.708, 8.122, 21.441], [2.707, 1.4, 20.048], [0.822, 7.314, 11.528], [5.296, 1.284, 16.725], [9.708, 2.866, 21.448], [6.208, 2.866, 21.446], [0.966, 5.284, 18.206], [0.558, 1.597, 16.524], [7.957, 4.159, 21.822], [9.633, 5.894, 13.082], [2.706, 4.123, 19.865], [6.082, 8.835, 16.065], [3.01, 8.415, 15.576], [4.456, 0.284, 20.334], [0.953, 6.972, 21.87], [6.208, 1.4, 20.052], [8.042, 2.473, 15.194], [2.802, 4.363, 17.672], [7.958, 1.717, 21.868], [2.994, 9.463, 17.389], [7.916, 7.266, 14.416], [9.491, 2.98, 16.831], [2.156, 6.322, 13.8], [0.957, 9.412, 21.806], [1.346, 7.116, 15.746], [7.958, 0.287, 20.335], [6.743, 0.782, 15.198], [6.139, 6.262, 16.768], [6.481, 8.432, 18.005], [2.708, 2.866, 21.444], [2.822, 10.352, 14.269], [4.96, 1.918, 13.126], [3.063, 8.865, 12.703], [9.864, 2.446, 12.242], [6.853, 9.469, 10.635], [0.622, 8.41, 14.196], [1.646, 7.817, 12.908], [10.252, 10.041, 14.525], [4.591, 0.165, 18.239]]}, "structure_after_r2SCAN": {"cell_angstrom": [10.5, 10.5, 27.0], "elements": "O O Si O Si O O O O O Si Si O O O O O O O Si O O Si O O O O O Si O O O O Si O Si O Si O O Si O O O Si O O O Si O Si Si Si Si Si O O O O O O O O O Si Si Si Si O Si O Si Hf O O O Hf Hf O O O O O O Hf Hf O O O O O O O O O O O O O O O Hf Hf O O Hf Hf O O Hf Hf O O O Hf O O Hf Hf Hf O Hf O O O O O Hf O O Hf Hf O Hf O O O O Hf Hf O O Hf Hf Mg O O O Mg O Al Al O", "tags": "000100110111100000111011001101010000010101100100101111111100111110000000112212212121222121111221222222112111122221221122112121122211211112121112111111111", "positions_angstrom": [[3.497, 2.172, 6.225], [4.709, 10.22, 8.552], [0.591, 2.062, 8.587], [7.352, 2.485, 8.767], [2.102, 1.363, 6.235], [1.678, 7.81, 5.127], [0.598, 2.329, 10.156], [3.061, 4.0, 12.878], [9.574, 1.588, 8.243], [8.445, 0.712, 10.605], [7.231, 3.901, 9.499], [10.192, 6.139, 11.55], [5.967, 3.698, 10.513], [1.025, 2.388, 5.57], [9.637, 4.157, 6.318], [4.038, 8.484, 5.779], [7.383, 0.137, 8.194], [5.687, 0.768, 6.385], [4.915, 8.547, 10.692], [3.383, 5.522, 13.258], [9.092, 6.456, 10.44], [10.448, 8.305, 8.86], [5.007, 2.433, 10.067], [8.695, 3.878, 10.257], [1.365, 6.654, 7.508], [8.922, 6.267, 7.938], [7.812, 8.374, 9.454], [2.539, 8.342, 9.655], [2.509, 8.99, 5.885], [9.788, 6.094, 15.65], [2.26, 10.498, 5.36], [3.588, 2.544, 10.8], [4.19, 7.248, 8.156], [8.236, 1.189, 9.062], [9.948, 6.637, 5.592], [6.011, 10.142, 7.526], [7.526, 5.428, 5.898], [4.082, 8.622, 9.217], [5.747, 3.474, 6.3], [5.2, 8.159, 13.57], [4.978, 2.168, 6.839], [7.966, 4.561, 14.655], [0.445, 4.72, 11.243], [4.911, 2.234, 8.482], [9.001, 5.64, 6.447], [4.478, 5.616, 14.422], [5.216, 6.1, 6.26], [1.629, 1.094, 7.783], [10.132, 3.393, 10.93], [0.963, 3.523, 7.947], [4.302, 8.025, 12.22], [9.035, 7.423, 9.129], [6.052, 1.169, 12.418], [3.331, 2.46, 12.43], [8.666, 6.002, 14.365], [3.908, 6.459, 11.985], [3.59, 0.531, 15.706], [2.311, 1.38, 12.904], [6.573, 4.87, 8.353], [2.074, 9.091, 7.438], [6.474, 10.1, 12.553], [5.775, 1.129, 10.776], [9.228, 10.294, 12.859], [7.475, 1.935, 12.772], [8.845, 1.183, 12.168], [6.244, 4.941, 6.746], [4.938, 7.596, 6.788], [1.471, 7.997, 8.433], [6.199, 8.6, 7.06], [1.042, 6.544, 5.909], [1.518, 5.007, 5.625], [0.704, 3.779, 6.344], [9.313, 9.314, 17.536], [6.648, 2.963, 16.606], [6.012, 6.854, 19.83], [9.512, 4.331, 19.64], [5.899, 4.658, 17.467], [7.762, 5.739, 20.122], [7.757, 9.618, 21.575], [9.503, 1.44, 14.806], [6.012, 4.33, 19.638], [0.78, 8.469, 17.144], [2.511, 6.854, 19.831], [1.555, 3.275, 16.348], [4.261, 5.74, 20.122], [0.76, 0.491, 20.107], [7.765, 7.179, 21.642], [7.76, 5.264, 18.038], [9.511, 1.611, 19.822], [0.664, 0.519, 17.891], [8.108, 7.841, 17.785], [1.075, 0.178, 15.228], [4.239, 5.521, 18.152], [4.259, 9.619, 21.579], [4.261, 7.178, 21.645], [2.682, 6.128, 16.24], [6.008, 9.582, 19.626], [4.26, 4.365, 21.591], [9.512, 6.857, 19.82], [4.259, 1.923, 21.636], [9.512, 9.585, 19.624], [6.012, 8.329, 21.212], [4.467, 7.288, 15.557], [4.134, 8.285, 17.564], [2.511, 9.58, 19.625], [7.095, 9.229, 14.392], [9.512, 4.816, 17.367], [8.861, 9.491, 15.512], [7.633, 10.415, 17.932], [0.76, 5.739, 20.12], [9.512, 8.327, 21.207], [0.762, 4.365, 21.592], [0.761, 1.923, 21.638], [4.24, 3.249, 17.043], [2.511, 8.328, 21.212], [2.51, 1.606, 19.82], [0.745, 7.317, 11.42], [5.097, 1.459, 16.525], [9.511, 3.073, 21.22], [6.011, 3.072, 21.218], [0.773, 5.476, 17.991], [0.421, 1.739, 16.3], [7.76, 4.365, 21.594], [9.534, 5.92, 13.008], [2.509, 4.33, 19.636], [5.898, 9.015, 15.906], [2.805, 8.574, 15.39], [4.259, 0.49, 20.106], [0.756, 7.178, 21.642], [6.011, 1.606, 19.824], [7.887, 2.558, 15.088], [2.613, 4.528, 17.469], [7.761, 1.923, 21.64], [2.754, 9.674, 17.186], [7.763, 7.334, 14.262], [9.292, 2.995, 16.723], [2.031, 6.393, 13.703], [0.76, 9.618, 21.578], [1.139, 7.236, 15.635], [7.761, 0.493, 20.106], [6.583, 0.924, 15.039], [5.956, 6.532, 16.666], [6.248, 8.538, 17.823], [2.511, 3.072, 21.216], [2.68, 10.396, 14.088], [4.834, 1.981, 13.062], [2.95, 8.897, 12.545], [9.806, 2.465, 12.219], [6.829, 9.502, 10.608], [0.472, 8.483, 14.039], [1.536, 7.867, 12.792], [10.122, 10.102, 14.396], [4.349, 0.389, 18.033]]}, "run_times": ["melt and quench of 2 cells with the learned potential PET-MAD, 64 runs (153 atoms): 1,910 to 5,342 s each on 4 vCPUs (AMD EPYC, Intel Xeon).", "r²SCAN relaxation, 128 runs (153 atoms): 105 to 599 s each on 16 vCPUs (AMD EPYC, Intel Xeon).", "HSE06 single point, 3 runs (153 atoms): 315 to 392 s each on 16 vCPUs (AMD EPYC)."]}